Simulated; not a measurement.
{"subject": "α-Ga₂O₃ with Ce on 1.56% of the Ga sites (6.5×10²⁰ cm⁻³)", "series": ["Dopants on 1.56% of the Ga sites of α-Ga₂O₃ (6.5×10²⁰ cm⁻³)", "Ce on Ga in α-Ga₂O₃"], "host": {"name": "α-Ga₂O₃", "space_group": "R-3c", "conventional_vectors_ang": {"a": [4.986, 0.0, 0.0], "b": [-2.493, 4.318, 0.0], "c": [0.0, 0.0, 13.444]}, "about": "Its lattice was relaxed beforehand in our DFT code, with r²SCAN.", "conduction_edge_at": "Γ", "valence_edge_at": "0.45 of the way from Γ to X"}, "cell": {"about": "One neutral dopant in a periodic cell with the undoped lattice, so the dopants form an ordered array, all of them substitutional, with no pairs, clusters or compensating defects. It doesn't show whether so much can be dissolved, or how much of it would be active in a real sample. In particular, one neutral dopant can't form a negative DX centre by taking another's electron.", "formula": "Ga63O96Ce", "nearest_dopants_apart_ang": 12.4, "vectors_ang": [[9.971, 5.757, 4.481], [-9.971, 5.757, 4.481], [0.0, -11.514, 4.481]]}, "structure": {"method": "r²SCAN in VASP 6.6.1 (our patched build), on a k-mesh of 3×3×3, through Γ, with our own optimiser. PBEsol first relaxed 6 starts with no symmetry in a cell of 80 atoms: the dopant on its site, with its neighbours moved out or in, with a bond broken in either of two ways, and shaken. r²SCAN then relaxed the lowest few there, each with the symmetry that it nearly had, and the best once more with no symmetry and a bond stretched. The lowest, and up to three others that might be lower at this concentration, were then relaxed in this cell. A form with less symmetry is taken only if it's lower by about 0.03 eV. In r²SCAN, a dopant whose valence differs from the replaced atom's began with a moment, and unless one is given lost it, or was lower without it. A hybrid's own relaxation, which wasn't run, might trap a carrier that this leaves free.", "site": "Ga site, beside 6 O", "point_group": "3", "keeps_the_site's_symmetry": true, "dopant's_move_ang": 0.43, "bonds_ang": ["O 2.168", "O 2.168", "O 2.168", "O 2.455", "O 2.455", "O 2.455"], "the_replaced_atom's_bonds_ang": ["O 1.927", "O 1.927", "O 1.927", "O 2.071", "O 2.071", "O 2.071"], "atoms_near_the_dopant_ang": ["Ce 0.000 0.000 0.000", "O -2.124 0.121 -0.418", "O 1.166 1.779 -0.418", "O 0.958 -1.900 -0.418", "O -0.754 -1.383 1.883", "O -0.821 1.344 1.883", "O 1.575 0.038 1.883", "O 1.692 -0.109 -2.532", "O -0.940 -1.411 -2.532", "O -0.752 1.520 -2.532", "Ga -2.560 1.458 1.055", "Ga 0.017 -2.946 1.055", "Ga 2.542 1.488 1.055", "Ga 0.000 0.000 3.197", "Ga -2.580 -1.514 -1.260", "Ga -0.022 2.991 -1.260", "Ga 2.601 -1.477 -1.260", "O -1.503 -2.871 -0.388", "O -1.735 2.737 -0.388", "O 3.238 0.134 -0.388", "Ga 2.531 1.513 -1.819", "Ga 0.045 -2.949 -1.819", "Ga -2.576 1.435 -1.819", "Ga 0.000 0.000 -3.482", "Ga -2.490 -1.456 2.675", "Ga -0.015 2.885 2.675", "Ga 2.506 -1.429 2.675", "O -3.498 -0.011 1.861", "O 1.740 3.035 1.861", "O 1.759 -3.024 1.861"]}, "lattice_strain": {"method": "r²SCAN in VASP 6.6.1 (our patched build): the doped cell's stress, less the undoped cell's and corrected for the plane waves' cutoff and the forces left on its atoms, over the host's stiffness. This is the strain that would free the cell, to first order, averaged over the dopant's orientations. It includes the free carriers' own effect. The bands below are at the undoped lattice, and the gap's further change is the undoped host's under this strain, in r²SCAN.", "known_error": "Against measured lattices, for 17 dopants in Si, Ge, diamond, GaAs, GaSb and two oxides, the median error in the strain over the dopants' density was 0.25 Å³, or 9%, with every sign right, which passed our check. In those oxides, Nb's in SrTiO₃ was 1% too large, and Sn's in In₂O₃ 37% too small. It has no layered host. ", "mean_linear_strain_percent": 0.313, "by_axis_percent": {"across c": 0.43, "along c": 0.078}, "linear_strain_over_the_dopants'_density_ang3": 4.83, "gap's_further_change_eV": -0.11}, "bands": {"method": "Each method is a self-consistent run in VASP 6.6.1 (our patched build) on the structure above, with a Gaussian smearing of 0.08 eV and no spin–orbit coupling. Our own script unfolds its orbitals by projecting them on the host's Bloch states. A doped cell's band edge is where most of the weight of the host's edge state has gone, so the dopant's own states may lie in the gap beyond it. Where the dopant splits degenerate states, an edge or valley is the mean of those that fold onto one k-point of the cell. Changes are from the same cell with no dopant, and an edge's own shift is against the mean potential at the cores of the host's atoms beyond the dopant's neighbours. A share on an atom is that of the weight within all the atoms' spheres. Carriers count as free where over half of their orbital (or 35%, if that gives a whole number of them) lies on the host's few states nearest the edge, or nearly all on its nearest dozen, and the edge itself holds some. Two filled orbitals that share one such state evenly count as one. The plane waves reach 430 eV, with the PAW files Ce_GW, Ga_d_GW and O_GW. The undoped host's Fermi surface for that many carriers comes from fine k-meshes of its primitive cell, in the same method, at 0 K, and gives the rigid bands' values. The unfolded band's shift and slope at one pair of k-points then give the values with the dopant, and those with the same carriers in a uniform background in its place. Those points lie away from the array's Bragg planes, on HSE06's surface for the nearest of 0.5, 1, 2 or 3 carriers in the cell. An ordered array also slows an orbital just by mixing in the host's states that it folds nearby, as a random alloy wouldn't. So the slope is divided by that which the same mixture of up to 14 of the nearest would have in the rigid bands. The Fermi level and the edges keep the array's repulsion between those states, except among nearly level ones, whose mean is taken. The optical mass is ne²/ε₀ωp², with ωp unscreened, so a measured plasma edge lies lower by about √ε∞. It has no enhancement by phonons. None of these functionals has the carriers' dynamical screening, which narrows a real doped crystal's gap, and only the hybrid has part of their exchange. The array folds host states near the conduction edge onto each other, and the dopant's self-consistent potential mixes them. The scattering potential is the root-mean-square matrix element between those that first become nearly level, about 1.04 eV from the edge and 0.59 Å⁻¹ apart, times the cell's volume. Where a second band is nearly level at the same wavevector, the mean includes the element with it too, which may be zero by symmetry. In the Born approximation the rate of scattering between them goes as its square. It isn't a mobility, and says nothing of scattering between other states. It's left out where the dopant mixes them strongly with further levels. Levels are from the doped cell's valence edge, and their ranges are over the k-points that were run. The dopant's own are the states with over a quarter of their weight on it, within the energies that were looked at.", "known_error": "The masses missed our check against measured plasma energies: for 10 pairs of host and dopant, HSE06's median error was 32%, and the meta-GGAs' 19 to 34%. In HSE06, Mo in In₂O₃ got no mass, and counts as a miss. P in Ge was within 1%, Sn in In₂O₃ about 10% too light, C in GaAs 45% too heavy, and Nb in SrTiO₃ 65% too light. Two labs' masses for Al in ZnO themselves differ by a factor of 1.8. The rise of the absorption edge, or of the Fermi level over the valence edge, missed our check: for 10 donors in oxides and GaN, HSE06's was always above the measured one, by a median of 0.24 eV, or 82%, and the meta-GGAs' by 0.23 to 0.29 eV. It had the right order in 39 of the 41 pairs of one lab's samples that differ by over 0.05 eV. The gap's narrowing by carriers missed our check: for Si in β-Ga₂O₃ and Zn in GaAs, HSE06 gave only about 12% of that inferred from measurements, and the meta-GGAs about 5%. Which of a dopant's carriers are bound, and its own levels, weren't checked against measurements, and one dopant in a cell can't be a mixture of charge states. Mo on 6.25% of In₂O₃'s In sites has no free electrons here in HSE06, though measured Mo-doped films have 2 to 5×10²⁰ cm⁻³. In our tests on F in ZnO and Al in Si, a cutoff of 620 eV with finer grids moved the meta-GGAs' change of gap, Fermi level and mass by at most 1%. For Al in 54 atoms of Si, a finer k-mesh moved HSE06's by 3%, 1% and under 1%. The array's shape matters. For 147 dopants in two shapes of cell, scaled to one concentration, r²SCAN's change of gap differed by a median of 0.012 eV (28% of it), and for one in ten by over 0.04 eV, or more than its own size. Between two shapes of cell, for 120 donors and acceptors in r²SCAN, the dopant's effect on the Fermi level differed by a median of 0.006 eV (2% of its depth), and for one in ten by over 0.04 eV (9%). Its effect on the mass differed by under 4% of the mass for nine in ten. ", "r²SCAN, a meta-GGA": {"k_mesh": "3×3×3, through Γ", "spin": "It was started with a moment, and the array's moments are all parallel. An edge's level is the two spins' mean.", "outcome": "States that aren't host-like lie at the Fermi level and pin it, so each dopant gives about 0.25 free electrons to the host's conduction band, or 1.6×10²⁰ cm⁻³. That is our estimate of what the band holds once it has one Fermi level with those states, whose own levels are held fixed. The run's coarse k-mesh counts 0.12. It's more sensitive still to the dopant's bonds, which are r²SCAN's in every method. ", "undoped_gap_eV": 3.513, "gap_change_eV": 0.083, "conduction_edge": {"shift_eV": 0.065, "weight_kept_percent": 96, "on_the_dopant_percent": 0.5, "minority_spin_over_majority_eV": 0.003}, "valence_edge": {"shift_eV": -0.018, "weight_kept_percent": 87, "on_the_dopant_percent": 0.4, "split_in_the_majority_spin_between": [{"shift_eV": -0.015, "weight_percent": 85}, {"shift_eV": 0.073, "weight_percent": 9}], "minority_spin_over_majority_eV": 0.001}, "free_electrons": {"with_the_dopant": {"fermi_level_above_the_conduction_edge_eV": 0.386, "fermi_level_above_the_valence_edge_eV": 3.982}, "undoped_with_rigid_bands": {"fermi_level_above_the_conduction_edge_eV": 0.394, "optical_mass_in_electron_masses": 0.302, "optical_mass_by_axis": {"across c": 0.299, "along c": 0.308}, "unscreened_plasma_energy_eV": 0.86, "states_at_the_fermi_level_per_eV_cm3": 6.7e+20}, "rigid_bands'_change_with_spin_orbit_coupling": {"fermi_level's_depth_eV": 0.0, "optical_mass_percent": 0}}, "conduction_band_at_the_level_that_0.5_electrons_for_each_dopant_would_reach": {"slope_over_the_undoped_band's": 0.98, "with_only_the_seven_nearest_put_down_to_the_array": 0.98, "with_the_array's_own_slowing": 0.97, "weight_kept_percent": 95, "on_the_dopant_percent": 1.2, "mostly_in_its_shell": "f", "on_the_replaced_atom_when_undoped_percent": 0.9}, "scattering_potential_for_electrons_eV_ang3": 30.0, "impurity_bands_in_the_gap": [{"spin": "majority", "mean_eV": 0.09, "range_eV": [0.07, 0.11], "filled_percent": 100, "on_the_dopant_percent": 6, "on_its_neighbours_percent": 42, "can_hold_electrons": 2}, {"spin": "minority", "mean_eV": 0.12, "range_eV": [0.09, 0.14], "filled_percent": 100, "on_the_dopant_percent": 7, "on_its_neighbours_percent": 44, "can_hold_electrons": 2}], "dopant's_own_levels": [{"shell": "f", "lies": "in the conduction band", "spin": "majority", "mean_eV": 3.97, "range_eV": [3.96, 3.97], "filled_percent": 88, "on_the_dopant_percent": 97}, {"shell": "f", "lies": "in the conduction band", "spin": "majority", "mean_eV": 5.14, "range_eV": [5.1, 5.25], "filled_percent": 0, "on_the_dopant_percent": 89}, {"shell": "f", "lies": "in the conduction band", "spin": "majority", "mean_eV": 5.67, "range_eV": [5.61, 5.7], "filled_percent": 0, "on_the_dopant_percent": 90}, {"shell": "f", "lies": "in the conduction band", "spin": "minority", "mean_eV": 5.81, "range_eV": [5.72, 5.96], "filled_percent": 0, "on_the_dopant_percent": 88}, {"shell": "f", "lies": "in the conduction band", "spin": "minority", "mean_eV": 6.45, "range_eV": [6.37, 6.53], "filled_percent": 0, "on_the_dopant_percent": 68}], "energies_looked_at_eV": [-1.2, 7.1], "notes": ["The sampled k-points lie too far beyond this Fermi surface to give a mass with the dopant."]}, "TASK, a meta-GGA made for band gaps": {"k_mesh": "3×3×3, through Γ", "spin": "It was started with a moment, and the array's moments are all parallel. An edge's level is the two spins' mean.", "outcome": "States that aren't host-like lie at the Fermi level and pin it, so each dopant gives about 0.17 free electrons to the host's conduction band, or 1.1×10²⁰ cm⁻³. That is our estimate of what the band holds once it has one Fermi level with those states, whose own levels are held fixed. The run's coarse k-mesh counts 0.08. It's more sensitive still to the dopant's bonds, which are r²SCAN's in every method. ", "moment_bohr_magnetons": {"cell": 0.92, "in_the_dopant's_sphere": 0.86, "in_its_neighbours'": -0.04}, "undoped_gap_eV": 4.573, "gap_change_eV": 0.077, "conduction_edge": {"shift_eV": 0.064, "weight_kept_percent": 95, "on_the_dopant_percent": 0.7, "minority_spin_over_majority_eV": 0.005}, "valence_edge": {"shift_eV": -0.013, "weight_kept_percent": 92, "on_the_dopant_percent": 0.3, "minority_spin_over_majority_eV": 0.0}, "free_electrons": {"with_the_dopant": {"fermi_level_above_the_conduction_edge_eV": 0.277, "fermi_level_above_the_valence_edge_eV": 4.926}, "undoped_with_rigid_bands": {"fermi_level_above_the_conduction_edge_eV": 0.283, "optical_mass_in_electron_masses": 0.314, "optical_mass_by_axis": {"across c": 0.311, "along c": 0.322}, "unscreened_plasma_energy_eV": 0.695, "states_at_the_fermi_level_per_eV_cm3": 6.2e+20}}, "conduction_band_at_the_level_that_one_electron_for_each_dopant_would_reach": {"slope_over_the_undoped_band's": 0.98, "with_only_the_seven_nearest_put_down_to_the_array": 0.97, "with_the_array's_own_slowing": 0.97, "weight_kept_percent": 95, "on_the_dopant_percent": 1.8, "mostly_in_its_shell": "f", "on_the_replaced_atom_when_undoped_percent": 0.9}, "scattering_potential_for_electrons_eV_ang3": 32.0, "impurity_bands_in_the_gap": [{"spin": "majority", "mean_eV": 0.16, "range_eV": [0.14, 0.18], "filled_percent": 100, "on_the_dopant_percent": 7, "on_its_neighbours_percent": 46, "can_hold_electrons": 2}, {"spin": "minority", "mean_eV": 0.19, "range_eV": [0.17, 0.22], "filled_percent": 100, "on_the_dopant_percent": 7, "on_its_neighbours_percent": 48, "can_hold_electrons": 2}], "dopant's_own_levels": [{"shell": "f", "lies": "in the conduction band", "spin": "majority", "mean_eV": 4.92, "range_eV": [4.91, 4.92], "filled_percent": 92, "on_the_dopant_percent": 98}, {"shell": "f", "lies": "in the conduction band", "spin": "majority", "mean_eV": 6.05, "range_eV": [5.86, 6.21], "filled_percent": 0, "on_the_dopant_percent": 90}, {"shell": "f", "lies": "in the conduction band", "spin": "minority", "mean_eV": 6.72, "range_eV": [6.55, 6.82], "filled_percent": 0, "on_the_dopant_percent": 91}, {"shell": "f", "lies": "in the conduction band", "spin": "minority", "mean_eV": 7.16, "range_eV": [7.13, 7.19], "filled_percent": 0, "on_the_dopant_percent": 70}], "energies_looked_at_eV": [-1.2, 8.1], "notes": ["The sampled k-points lie too far beyond this Fermi surface to give a mass with the dopant."]}, "LAK, a meta-GGA made for gaps and bonding": {"k_mesh": "3×3×3, through Γ", "spin": "It was started with a moment, and the array's moments are all parallel. An edge's level is the two spins' mean.", "outcome": "States that aren't host-like lie at the Fermi level and pin it, so each dopant gives about 0.13 free electrons to the host's conduction band, or 8.4×10¹⁹ cm⁻³. That is our estimate of what the band holds once it has one Fermi level with those states, whose own levels are held fixed. The run's coarse k-mesh counts 0.07. It's more sensitive still to the dopant's bonds, which are r²SCAN's in every method. ", "moment_bohr_magnetons": {"cell": 0.93, "in_the_dopant's_sphere": 0.92, "in_its_neighbours'": -0.04}, "undoped_gap_eV": 3.834, "gap_change_eV": 0.084, "conduction_edge": {"shift_eV": 0.069, "weight_kept_percent": 95, "on_the_dopant_percent": 0.7, "minority_spin_over_majority_eV": 0.004}, "valence_edge": {"shift_eV": -0.015, "weight_kept_percent": 91, "on_the_dopant_percent": 0.3, "minority_spin_over_majority_eV": 0.001}, "free_electrons": {"with_the_dopant": {"fermi_level_above_the_conduction_edge_eV": 0.252, "fermi_level_above_the_valence_edge_eV": 4.17}, "undoped_with_rigid_bands": {"fermi_level_above_the_conduction_edge_eV": 0.257, "optical_mass_in_electron_masses": 0.287, "optical_mass_by_axis": {"across c": 0.284, "along c": 0.295}, "unscreened_plasma_energy_eV": 0.636, "states_at_the_fermi_level_per_eV_cm3": 5.3e+20}}, "conduction_band_at_the_level_that_one_electron_for_each_dopant_would_reach": {"slope_over_the_undoped_band's": 0.98, "with_only_the_seven_nearest_put_down_to_the_array": 0.98, "with_the_array's_own_slowing": 0.98, "weight_kept_percent": 96, "on_the_dopant_percent": 0.8, "mostly_in_its_shell": "f", "on_the_replaced_atom_when_undoped_percent": 0.9}, "scattering_potential_for_electrons_eV_ang3": 36.0, "impurity_bands_in_the_gap": [{"spin": "majority", "mean_eV": 0.12, "range_eV": [0.1, 0.15], "filled_percent": 100, "on_the_dopant_percent": 7, "on_its_neighbours_percent": 44, "can_hold_electrons": 2}, {"spin": "minority", "mean_eV": 0.16, "range_eV": [0.14, 0.18], "filled_percent": 100, "on_the_dopant_percent": 7, "on_its_neighbours_percent": 47, "can_hold_electrons": 2}], "dopant's_own_levels": [{"shell": "f", "lies": "in the conduction band", "spin": "majority", "mean_eV": 4.16, "range_eV": [4.16, 4.16], "filled_percent": 93, "on_the_dopant_percent": 98}, {"shell": "f", "lies": "in the conduction band", "spin": "majority", "mean_eV": 5.63, "range_eV": [5.56, 5.73], "filled_percent": 0, "on_the_dopant_percent": 89}, {"shell": "f", "lies": "in the conduction band", "spin": "majority", "mean_eV": 6.34, "range_eV": [6.29, 6.4], "filled_percent": 0, "on_the_dopant_percent": 88}, {"shell": "f", "lies": "in the conduction band", "spin": "minority", "mean_eV": 6.45, "range_eV": [6.26, 6.6], "filled_percent": 0, "on_the_dopant_percent": 82}, {"shell": "f", "lies": "in the conduction band", "spin": "minority", "mean_eV": 7.05, "range_eV": [7.0, 7.09], "filled_percent": 0, "on_the_dopant_percent": 74}], "energies_looked_at_eV": [-1.2, 7.4], "notes": ["The sampled k-points lie too far beyond this Fermi surface to give a mass with the dopant."]}, "no_result": {"HSE06": "It wasn't run in this cell."}}, "run_times": ["PBEsol relaxation of a doped cell in VASP, 6 runs (80 atoms): 538 to 3,584 s each on 16 vCPUs (AMD EPYC, Intel Xeon).", "r²SCAN relaxation of a doped cell in VASP, 6 runs (80 to 160 atoms): 4,062 to 15,104 s each on 32 vCPUs (AMD EPYC, Intel Xeon).", "r²SCAN bands of the doped cell in VASP (160 atoms): 7,217 s on 32 vCPUs (AMD EPYC).", "r²SCAN bands of the undoped cell in VASP (160 atoms): 2,210 s on 32 vCPUs (Intel Xeon).", "TASK bands of the doped cell in VASP (160 atoms): 6,247 s on 32 vCPUs (AMD EPYC).", "TASK bands of the undoped cell in VASP (160 atoms): 2,181 s on 32 vCPUs (AMD EPYC).", "LAK bands of the doped cell in VASP (160 atoms): 6,358 s on 32 vCPUs (AMD EPYC).", "LAK bands of the undoped cell in VASP (160 atoms): 1,767 s on 32 vCPUs (AMD EPYC).", "r²SCAN stress of the doped cell in VASP (160 atoms): 13,418 s on 32 vCPUs (AMD EPYC).", "r²SCAN stress of the undoped cell in VASP (160 atoms): 3,319 s on 32 vCPUs (AMD EPYC)."]}